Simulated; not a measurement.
{"formula": "C15H15BF4N2", "space_group": "P2_1", "property": "refractive index and optical absorption", "method": {"name": "r²SCAN+rVV10 by independent particles, moved to HSE06's gap, without excitons, local fields, phonons or spin–orbit coupling", "program": "dft", "known_error": "In our tests on three crystals of molecules or rare-gas atoms the refractive index was 6 to 9% too high, partly because their relaxed cells are denser than the measured ones."}, "notes": ["Local fields, which are strong in a molecule or a molecular ion, would lower the index most along its bonds, and can halve the birefringence.", "The onsets rest on HSE06's gap, which is too narrow in such crystals, and leave out excitons, which lower a real edge and so take back much of that error, or reverse it. In our two tests, that gap lay 0.3 and 0.4 eV above the measured edge of absorption.", "Coordinates of k are in the reciprocal axes of the conventional cell.", "The remaining notes are on the crystal's structure and ground state.", "In a crystal of molecules, the gap in r²SCAN+rVV10 was typically 35 to 45% narrower than by G₀W₀ in our tests."], "structure": {"cell": {"a": 6.195, "b": 11.294, "c": 9.631, "beta": 103.85}, "sites": [["C", "2a", 0.017, 0, 0.3548], ["C", "2a", 0.0618, 0.0463, 0.6058], ["C", "2a", 0.0779, 0.3671, 0.8538], ["C", "2a", 0.1385, 0.6105, 0.4307], ["C", "2a", 0.1446, 0.9894, 0.4969], ["C", "2a", 0.1776, 0.5637, 0.6792], ["C", "2a", 0.1854, 0.033, 0.1526], ["C", "2a", 0.1796, 0.0364, 0.7519], ["C", "2a", 0.2553, 0.6195, 0.571], ["C", "2a", 0.2485, 0.3073, 0.3859], ["C", "2a", 0.3298, 0.3598, 0.2797], ["C", "2a", 0.3513, 0.9248, 0.5393], ["C", "2a", 0.373, 0.9753, 0.7905], ["C", "2a", 0.3762, 0.3134, 0.5269], ["C", "2a", 0.4655, 0.9198, 0.6855], ["H", "2a", 0.0027, 0.3221, 0.9301], ["H", "2a", 0.0567, 0.0967, 0.1069], ["H", "2a", 0.0895, 0.2623, 0.3614], ["H", "2a", 0.1371, 0.3036, 0.7867], ["H", "2a", 0.1084, 0.0787, 0.8318], ["H", "2a", 0.2007, 0.6509, 0.3456], ["H", "2a", 0.2161, 0.4216, 0.9097], ["H", "2a", 0.2351, 0.8919, 0.2905], ["H", "2a", 0.2421, 0.9857, 0.0699], ["H", "2a", 0.2365, 0.3557, 0.1692], ["H", "2a", 0.2708, 0.5724, 0.7891], ["H", "2a", 0.3251, 0.0768, 0.2239], ["H", "2a", 0.3238, 0.2703, 0.6141], ["H", "2a", 0.4089, 0.6691, 0.5991], ["H", "2a", 0.4612, 0.9683, 0.9015], ["B", "2a", 0.3443, 0.7168, 0.025], ["N", "2a", 0.0947, 0.9435, 0.2379], ["N", "2a", 0.4316, 0.8701, 0.4374], ["F", "2a", 0.1827, 0.7698, 0.9148], ["F", "2a", 0.2451, 0.6213, 0.0799], ["F", "2a", 0.4212, 0.7995, 0.1346], ["F", "2a", 0.4783, 0.1774, 0.0294]], "relaxed_in": "r²SCAN+rVV10", "starting_structure": "a measured one from the Crystallography Open Database"}, "values": {"refractive_index_at_long_wavelengths": 1.8, "electronic_permittivity": 3.23, "refractive_index_at_589_nm": 1.87, "refractive_index_at_589_nm_by_polarisation": {"along b": 1.71, "at 20° from c": 1.87, "at 34° from a": 2.02}, "birefringence_at_long_wavelengths": 0.256, "birefringence_at_589_nm": 0.31, "abbe_number": 13, "onset_of_direct_absorption_at_1_per_μm_eV": 3.88, "onset_above_band_gap_eV": 0.17, "onset_of_direct_absorption_at_10_per_μm_eV": 3.9, "direct_absorption_at_589_nm_per_μm": 0, "efficiency_of_an_ideal_solar_cell_0.5_μm_thick_by_direct_absorption_percent": 0.1}, "ground_state": {"method": "r²SCAN+rVV10", "program": "dft", "energy_above_hull_meV_per_atom": 155, "magnetic_order": "none"}, "notes_on_the_results": {"notes": ["Every transition is moved up by 0.68 eV, which makes the least direct gap 3.88 eV, as in HSE06. The band gap in HSE06 is 3.70 eV, and without phonons nothing is absorbed between the two.", "The transition across r²SCAN+rVV10's least direct gap, at a point near k = (0.21, 0, −0.13), is weak: its Kane energy 2|p|²/m is 0.28 eV, as a mean over polarisations. The first transition at that point whose mean Kane energy is 1 eV or more lies 0.08 eV higher. But absorption is strong just above that gap, so the transition across the least direct gap doesn't describe the edge.", "The polarisations' onsets lie close together: their spread, from where one reaches 1 per μm to where all do, is 0.02 eV.", "Up to 11 eV, the mean ε₂, smoothed by 0.1 eV, has 5 peaks, of which the lowest in energy and the most prominent are 5.3 at 4.3 eV, 3.9 at 4.7 eV, 1.1 at 6.7 eV and 2.3 at 7.5 eV.", "The remaining notes are on the crystal's structure and ground state.", "Its volume ends 6% smaller than in the measured structure from which it began. The calculation leaves out thermal and zero-point expansion."]}, "run_times": {"this_property": ["HSE06 single point with band energies (74 atoms, 12 k-points, bands at 7 k-points): 51 s on 32 vCPUs (Intel Xeon).", "r²SCAN+rVV10 single point with independent-particle optics (74 atoms, 36 k-points, 283 bands, k·p interpolation between the k-points): 45 s on 16 vCPUs (AMD EPYC).", "r²SCAN+rVV10 single point with independent-particle optics (74 atoms, 36 k-points, 1 k-point for the optics, 100 empty bands): 61 s on 16 vCPUs (Intel Xeon).", "Together these used 55 vCPU-minutes."]}}